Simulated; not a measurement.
{"formula": "Ni2MnGe", "space_group": "Fm-3m", "property": "magnetic moments under pressure", "method": {"name": "r²SCAN, from cells of slightly less and more volume with the shape and atoms relaxed, at 0 K", "program": "dft", "known_error": "In our tests of r²SCAN on three strongly magnetic metals, the net moment's fall with pressure was within 12% of the measured one in two of them, but three times too small in YFe₂, and in 29 crystals whose d ln m/d ln V was 1 or more, another meta-GGA found no magnetic order in half, and typically differed by a factor of two in the rest."}, "notes": ["The remaining notes are on the crystal's structure and ground state.", "r²SCAN can give a metal moments that are too large, or that the real one lacks, and can choose the wrong order."], "structure": {"cell": {"a": 5.767}, "sites": [["Ni", "8c", 0.25, 0.25, 0.25], ["Mn", "4a", 0, 0, 0], ["Ge", "4b", 0.5, 0.5, 0.5]], "relaxed_in": "r²SCAN", "starting_structure": "a calculated one from the Materials Project"}, "values": {"log_moment_slope_with_log_volume": 0.5, "hydrostatic_bulk_modulus_GPa": 173}, "ground_state": {"method": "r²SCAN", "program": "dft", "energy_above_hull_meV_per_atom": 24, "magnetic_order": "ferromagnetic"}, "notes_on_the_results": {"notes": ["With 2% less and more volume (steps of 0.02 in ln V), and the shape and atoms relaxed, in the same magnetic order, the pressure changes by +3.63 and −3.30 GPa, which is a bulk modulus of 173 GPa.", "The integral of the spin density's size, which is 1.17 μB per atom, changes by −1.01% when squeezed and by +0.99% when stretched, so d ln m/d ln V is 0.50. The net moment changes by −0.043 and +0.043 μB per formula unit."]}, "run_times": {"this_property": ["r²SCAN relaxation in a fixed cell, 3 runs (4 atoms, 16×16×16 k-mesh, spin-polarised, 1 step): 14 to 25 s each on 16 vCPUs (AMD EPYC), summing to 56 s."]}}